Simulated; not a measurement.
{"formula": "FeSO3", "space_group": "R-3", "property": "altermagnetism and spin splitting", "method": {"name": "r²SCAN+U (U = 2.5 eV on Fe)", "program": "dft", "known_error": "Its classing of a given order agreed with a second analysis for all 137 antiferromagnets in our tests, so it is as sure as the calculated order and structure."}, "notes": ["These values belong to the calculated collinear order, which may well not be the real one, and another order would have others.", "The remaining notes are on the crystal's structure and ground state.", "In our tests on oxides, the gap in r²SCAN with a U missed measured ones by 0.5 eV on average, and was about as often too wide as too narrow.", "r²SCAN+U can choose the wrong magnetic order, or give one to a crystal that really has none."], "caution": "The crystal's structure or ground state is in some doubt; see the notes after the results.", "values": {"is_altermagnet": false, "largest_spin_moment_within_a_sphere_μB": 3.48}, "structure": {"cell": {"a": 12.799, "c": 7.811}, "sites": [["Fe", "18f", 0.0481, 0.2729, 0.0869], ["S", "18f", 0.0122, 0.1696, 0.6943], ["O", "18f", 0.017, 0.7328, 0.3674], ["O", "18f", 0.0377, 0.856, 0.1201], ["O", "18f", 0.0903, 0.8507, 0.7222]], "relaxed_in": "r²SCAN+U (U = 2.5 eV on Fe)", "starting_structure": "a measured one from the Crystallography Open Database"}, "ground_state": {"method": "r²SCAN+U", "program": "dft", "energy_above_hull_meV_per_atom": 83, "magnetic_order": "antiferromagnetic"}, "notes_on_the_results": {"notes": ["In the calculated order, spins are parallel out to 3.34 Å, and opposed in all of the Fe–Fe pairs at 3.50 Å and in all at 4.66 Å. The real crystal's pattern can be another.", "It isn't an altermagnet, since an inversion takes one spin's atoms to the other's, which makes the two spins' bands the same at every k-point. None of the orders that were searched is one.", "The remaining notes are on the crystal's structure and ground state.", "One compound that might be among its lowest competing phases, Fe₇S₈ (from the Materials Project, space group P3_121, with 45 atoms in its primitive cell), went uncalculated, so the energy above the hull may be too low."]}}